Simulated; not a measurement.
{"formula": "BaNd2ZnS5", "space_group": "I4/mcm", "property": "lattice thermal conductivity", "of": {"temperature_K": 600}, "method": {"name": "the phonons' Boltzmann equation with three-phonon, four-phonon and isotope scattering, and wave-like tunnelling between branches, on forces from r²SCAN", "program": "Our DFT code, phono3py 4.13 and FourPhonon 1.3, with our own scripts for the force constants", "known_error": "In our tests near 300 K, some in PBEsol, crystals that were too anharmonic for this method or had imaginary modes came out at 0.3 to 4 times the measured value."}, "notes": ["An element's sites are numbered in the order in which the structure lists them.", "Wavevectors q are in the reciprocal axes of the conventional cell.", "Our tests of these vibrations against measurement had no crystal with a partly filled 4f shell in the core.", "The remaining notes are on the crystal's structure and ground state.", "Nd is calculated as trivalent, with its 4f electrons held in the core, so their moment and levels are left out. Its PAW file is pslibrary's, regenerated with an added f projector that was set by agreement with VASP.", "The gap in r²SCAN is typically 20 to 30% too narrow, by our tests."], "caution": "Some of these results are doubtful; see the notes after them.", "values": {"conductivity_W_per_m_K": null}, "structure": {"cell": {"a": 7.895, "c": 13.629}, "sites": [["Ba", "4a", 0, 0, 0.25], ["Nd", "8h", 0.1621, 0.6621, 0], ["Zn", "4b", 0, 0.5, 0.25], ["S", "4c", 0, 0, 0], ["S", "16l", 0.1488, 0.6488, 0.3655]], "relaxed_in": "r²SCAN", "starting_structure": "a measured one from the Crystallography Open Database"}, "ground_state": {"method": "r²SCAN", "program": "our DFT code", "energy_above_hull_meV_per_atom": 14, "magnetic_order_without_4f_moments": "none"}, "notes_on_the_results": {"notes": ["The conductivity isn't settled, since at 600 K the calculated widths of its phonons are on average 8.5% of their frequencies, and we trust this perturbation theory only up to 8%. The fitted force constants give no imaginary phonon.", "The solution itself came to 0.82 W/(m K), as a mean over directions. That and the figures below may be far off, and count as no values. In our tests, crystals that were too anharmonic mostly came out at 0.4 to 0.9 times their measured conductivities, but CuI at 4 times. The force constants were fitted to the forces in 66 randomly displaced supercells, with Born charges found by perturbation theory in our DFT code with r²SCAN.", "By direction, the solution came to 0.83 W/(m K) in the plane of a and b, and 0.80 along c.", "The heat capacity is 1.72 MJ/(m³ K). In displacements as large as classical thermal motion's, the cubic forces are 25% of the harmonic ones. The strongest bonds set that figure, which says little of a loosely held atom. Over all the modes, most of which carry little heat, the phonons' widths are on average 8.5% of their frequencies. Four-phonon collisions make 15% of the scattering of those that carry the heat.", "Half of the heat is carried by phonons below 40 cm⁻¹, and nine tenths below 131, in a spectrum that reaches 399 and whose widest gap runs from 261 to 316. Half is carried by free paths of over 9.3 nm, in modes that hold 0.48% of the heat capacity. Half is carried by phonons that are faster than 2.4 km/s, and half by those that live longer than 3.3 ps. These medians follow whichever modes still carry the heat, so more scattering can raise them.", "By frequency, in steps of 20 cm⁻¹ from zero, the shares of the heat are 10, 39, 23, 5, 7, 4, 3, 2 and 2%, with 5% above 180. By branch, counted from the lowest at each wavevector, the first 6 carry 22, 26, 25, 1, 0 and 0%, and the other 48 together 25%.", "These are the 8 modes with the largest shares of the heat on this mesh of 490 wavevectors, each with its number of equivalent wavevectors, its frequency, speed and lifetime, and their joint share: branch 2 at q = (1/7, 0, 0), ×4, 17 cm⁻¹, 2.8 km/s, 25 ps, 5.9%; branch 3 at q = (1/7, 0, 0), ×4, 27 cm⁻¹, 4.4 km/s, 8.6 ps, 5.2%; branch 3 at q = (0, 0, 1/5), ×2, 24 cm⁻¹, 4.8 km/s, 19 ps, 5.0%; branch 1 at q = (1/7, 0, 1/5), ×8, 21 cm⁻¹, 2.5 km/s, 16 ps, 4.8%; branch 3 at q = (1/7, 0, 1/5), ×8, 36 cm⁻¹, 4.3 km/s, 4.6 ps, 4.1%; branch 2 at q = (1/7, 0, 1/5), ×8, 22 cm⁻¹, 2.7 km/s, 9.9 ps, 3.5%; branch 3 at q = (1/7, 1/7, 1/5), ×8, 46 cm⁻¹, 4.2 km/s, 3.3 ps, 2.5%; branch 3 at q = (1/7, 1/7, 0), ×4, 40 cm⁻¹, 4.4 km/s, 4.7 ps, 2.2%. The modes nearest Γ also stand for the longer waves that the mesh misses, so their shares, and those of the lowest frequencies, depend on the mesh.", "It would be 12% higher without four-phonon scattering, the same with one isotope of each element, and the same by relaxation times. Tunnelling between modes gives 36% of it, or 0.30 W/(m K), which is left out of the shares of the heat above. Our own correction for the longest sound waves, which phono3py's mesh samples poorly, gives 10% of the conductivity. In grains of 100 nm, whose walls scatter every phonon, it is 0.73 W/(m K), or 89% as much. That includes 0.30 W/(m K) of tunnelling, which was calculated again with the walls' scattering added to the modes' widths. Of the heat in those grains, tunnelling aside, half is carried below 46 cm⁻¹ and nine tenths below 144, and the lowest three branches carry 68%. With tunnelling, the conductivity within such a grain is 0.75 W/(m K) along a, 0.75 along b and 0.70 along c. Tunnelling isn't calculated again for the mean values without four-phonon scattering and with one isotope of each element, but is held at 0.30 W/(m K).", "By the fitted force constants, the lowest optical mode at Γ is 63 cm⁻¹, moving the atoms mostly along c, with 90% of its kinetic energy on Ba; and the lowest mode of the waves that double the cell, at the zone-boundary point q = (0, 0, 1), is 49 cm⁻¹, moving the atoms mostly perpendicular to c, with 62% of its kinetic energy on Nd, 20% on S (16% on S2) and 10% on Zn. A mode can be low because its atoms are heavy, so these shares needn't show which atom is held most loosely.", "At 600 K its phonons are strongly damped. Heat then also shifts their frequencies, which is left out, and can change the value by a third or more. The 4f levels of Nd, which scatter phonons and hold heat in a real crystal, are left out.", "A separate calculation of its harmonic spectrum, by frozen waves, found no imaginary mode at its own wavevectors."]}, "run_times": {"this_property": ["Drawing of randomly displaced supercells: 1 s on 4 vCPUs (AMD EPYC).", "Our DFT code, r²SCAN single point, 70 runs: from 7 s (54 atoms, 4 k-points) to 57 s (90 atoms, 12 k-points) on 16 vCPUs (AMD EPYC), summing to 21 min.", "Our DFT code, r²SCAN DFPT permittivity and Born charges with their ground state (18 atoms, 32 k-points, 32-point k-mesh for the field's response in a reduced basis): 2.2 min on 16 vCPUs (AMD EPYC).", "phono3py and FourPhonon, phonon Boltzmann transport with three-phonon scattering and randomly sampled four-phonon processes, after a fit of force constants to given forces (18 atoms, 490 three-phonon q-points): 4.5 min on 16 vCPUs (AMD EPYC).", "Together these used 7.3 vCPU-hours."]}}